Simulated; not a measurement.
{"formula": "BaZrSeS2", "space_group": "P4/mmm", "property": "Bader charges", "method": {"name": "r²SCAN+rVV10, with Bader's analysis of the density", "program": "our DFT code", "known_error": "In our tests on over 100 crystals, our DFT code's and VASP's mean charges of an element differed by 0.01 e in the median, and by about 0.3 e at most, in perchlorates, where our DFT code's match a calculation with all the electrons."}, "notes": ["A Bader charge is not an oxidation state: in a salt it's usually smaller, and in an alloy it also counts how the atoms share the space.", "Our own script averages the atoms' charges, and gives any maximum of the density on a bond between two like atoms of a non-metal or metalloid to those atoms."], "caution": "The crystal's structure or ground state is in some doubt; see the notes after the results.", "values": {"mean_charges_e": {"Ba": 1.57, "Zr": 2.16, "Se": -1.22, "S": -1.26}, "mean_basin_volumes_Å3": {"Ba": 28.4, "Zr": 12.2, "Se": 32.6, "S": 29.4}}, "structure": {"cell": {"a": 5.002, "c": 5.273}, "sites": [["Ba", "1a", 0, 0, 0], ["Zr", "1d", 0.5, 0.5, 0.5], ["Se", "1c", 0.5, 0.5, 0], ["S", "2e", 0, 0.5, 0.5]], "relaxed_in": "r²SCAN+rVV10", "starting_structure": "a calculated one from the Alexandria database"}, "ground_state": {"method": "r²SCAN+rVV10", "program": "our DFT code", "energy_above_hull_meV_per_atom": 59, "magnetic_order": "none"}, "notes_on_the_results": {"notes": ["The remaining notes are on the crystal's structure and ground state.", "At its size, the gap in r²SCAN+rVV10 is typically 20 to 40% too narrow, by our tests, and can be under half the real one."]}, "run_times": {"this_property": ["Our DFT code, r²SCAN+rVV10 single point with Bader charges (5 atoms, 288 k-points): 10 s on 4 vCPUs (AMD EPYC)."]}}